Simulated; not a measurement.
{"material": "amorphous Ta₀.₈Si₀.₂O₂.₄ on Ga₂AsSb", "family": "amorphous insulators on silicon, germanium and other cubic channels", "design": {"channel": "Ga2AsSb", "host": "Ta", "guest": "Si", "share": 0.2, "nitrogen": 0}, "what": "one periodic stack of amorphous Ta₀.₈Si₀.₂O₂.₄ and Ga₂AsSb(001), with two interfaces", "formula": "Ga48Ta32As20O108Sb20Si8", "method": "A stack is periodic, with two abrupt interfaces on Ga₂AsSb(001), and has no native oxide, interlayer, hydrogen or fixed charge. Both of the channel's faces end in Ga. The insulator has just enough extra anions to take the electrons of the faces' cut bonds. The channel is an unstrained, ordered cell of eight atoms, and not a random alloy. The insulator was melted and quenched between the faces by the learned potential PET-MAD, with every mass set to 25 u, under restraints that keep the channel whole, its back bonds free of anions, the anions apart and the film unpolarised. Then r²SCAN relaxed it for up to about eight steps at one k-point, with the channel's inner planes held, and lined up the two sides by the potentials at their atoms. The insulator's edges are medians over 6 cells of the glass alone, which PET-MAD quenched and r²SCAN relaxed. They are from PBE0 with 1/ε∞ of exact exchange, in one snapshot of PET-MAD's zero-point and 300 K vibrations. The channel's edges are HSE06's at r²SCAN's lattice, with the valence edge raised as spin–orbit coupling raises r²SCAN's. The code is our DFT code, but for the channel's lattice and spin–orbit shift and the glass's ε∞, which are VASP's.", "check_against_measurements": {"summary": "This method failed its check, against internal photoemission from one group on 12 channels and photoemission from seven groups on silicon. Between channels, a change in the insulator's conduction edge over the channel's valence edge was 0.68 eV off (root mean square), where 0.5 was allowed and predicting no change gives 0.70. A change of insulator was 0.69 eV off for electrons, against 0.64, and 0.87 for holes, against 0.92. Without silica, both were about twice as far off as predicting no change. Against internal photoemission, the conduction edges of insulators other than silica lay 0.5 eV too low on silicon, on average, and 0.5 eV too high on germanium. Barriers for holes were 0.7 eV too high on average, and Al₂O₃'s and HfO₂'s on silicon 0.9 to 2.3 eV too high. Nine of the alloy channels weren't compared, SiGe among them. The channel's gap, which the barrier for electrons subtracts, is unchecked, as are the density, the permittivity and the bonds.", "properties": {}}, "caveats": ["The potential feels no long-range field, and it sets where the ions near the interface end up, and so the interface's dipole. Melting eight pairs again in r²SCAN moved their mean barriers by up to 0.7 eV, and the standard errors leave that out.", "A stack has a gap if r²SCAN gives it over 0.3 eV at its one k-point. The others are averaged in, and the mean is unsound if they are the majority.", "By our own rule, a cell is partly crystallised if its cations' strongest Bragg peak is over half a perfect crystal's. Glassy ones have 0.15 to 0.4 of it, and some lie between.", "The hybrid's gaps of these glasses can miss those of real films by about 2 eV either way. Silica's is 9.9 eV against a measured 8.9 (Afanas'ev and Stesmans, 2000)."], "this_stack": {"electron_barrier_ev": 1.368, "hole_barrier_ev": 4.279, "r2scan_gap_at_one_k_point_ev": 1.215}, "mean_of_all_stacks": {"electron_barrier_ev": 1.626, "hole_barrier_ev": 4.023, "percent_with_a_gap": 100.0}, "partly_crystallised": false, "strongest_bragg_peak_of_the_cations": 0.218, "mean_atom_of_the_channel_faces": {"bonds_to_insulator_anions": 2.062, "bonds_to_insulator_cations": 0.062, "bonds_along_the_face": 0.0, "share_with_under_four_bonds": 0.062}, "largest_force_left_ev_angstrom": 0.516, "quench_ps": 13.8, "structure_from_learned_potential": {"lattice_angstrom": [[11.814, 0.0, 0.0], [0.0, 11.814, 0.0], [0.0, 0.0, 33.394]], "sites_fractional": [["Ga", 0.9975, 0.0297, 0.441], ["Ga", 0.2713, 0.2787, 0.4486], ["Ga", 0.9751, 0.4651, 0.4404], ["Ga", 0.2674, 0.7825, 0.4553], ["Ga", 0.4931, 0.9608, 0.4408], ["Ga", 0.7521, 0.2722, 0.4567], ["Ga", 0.4777, 0.4715, 0.4299], ["Ga", 0.7259, 0.7879, 0.4414], ["As", 0.1277, 0.3719, 0.397], ["Sb", 0.3704, 0.1199, 0.4036], ["As", 0.1267, 0.8797, 0.4031], ["Sb", 0.357, 0.6319, 0.3965], ["As", 0.6335, 0.368, 0.3985], ["Sb", 0.8559, 0.1382, 0.396], ["As", 0.6188, 0.8796, 0.3894], ["Sb", 0.8687, 0.6359, 0.4053], ["Ga", 0.01, 0.2441, 0.3544], ["Ga", 0.2374, 0.0002, 0.3556], ["Ga", 0.0115, 0.7525, 0.3577], ["Ga", 0.2352, 0.4981, 0.3525], ["Ga", 0.5085, 0.2443, 0.3562], ["Ga", 0.7427, 0.0054, 0.3513], ["Ga", 0.5031, 0.7413, 0.3522], ["Ga", 0.7431, 0.5044, 0.3559], ["As", 0.125, 0.125, 0.3095], ["Sb", 0.375, 0.375, 0.3095], ["As", 0.125, 0.625, 0.3095], ["Sb", 0.375, 0.875, 0.3095], ["As", 0.625, 0.125, 0.3095], ["Sb", 0.875, 0.375, 0.3095], ["As", 0.625, 0.625, 0.3095], ["Sb", 0.875, 0.875, 0.3095], ["Ga", 0.0087, 0.0, 0.2653], ["Ga", 0.2413, 0.25, 0.2653], ["Ga", 0.0087, 0.5, 0.2653], ["Ga", 0.2413, 0.75, 0.2653], ["Ga", 0.5087, 0.0, 0.2653], ["Ga", 0.7413, 0.25, 0.2653], ["Ga", 0.5087, 0.5, 0.2653], ["Ga", 0.7413, 0.75, 0.2653], ["As", 0.125, 0.375, 0.2211], ["Sb", 0.375, 0.125, 0.2211], ["As", 0.125, 0.875, 0.2211], ["Sb", 0.375, 0.625, 0.2211], ["As", 0.625, 0.375, 0.2211], ["Sb", 0.875, 0.125, 0.2211], ["As", 0.625, 0.875, 0.2211], ["Sb", 0.875, 0.625, 0.2211], ["Ga", 0.0087, 0.25, 0.1769], ["Ga", 0.2413, 0.0, 0.1769], ["Ga", 0.0087, 0.75, 0.1769], ["Ga", 0.2413, 0.5, 0.1769], ["Ga", 0.5087, 0.25, 0.1769], ["Ga", 0.7413, 0.0, 0.1769], ["Ga", 0.5087, 0.75, 0.1769], ["Ga", 0.7413, 0.5, 0.1769], ["As", 0.125, 0.125, 0.1327], ["Sb", 0.375, 0.375, 0.1327], ["As", 0.125, 0.625, 0.1327], ["Sb", 0.375, 0.875, 0.1327], ["As", 0.625, 0.125, 0.1327], ["Sb", 0.875, 0.375, 0.1327], ["As", 0.625, 0.625, 0.1327], ["Sb", 0.875, 0.875, 0.1327], ["Ga", 0.0147, 0.9958, 0.086], ["Ga", 0.2368, 0.2521, 0.0882], ["Ga", 0.0048, 0.5076, 0.0894], ["Ga", 0.248, 0.7441, 0.0875], ["Ga", 0.5019, 0.0073, 0.0875], ["Ga", 0.7501, 0.2409, 0.0899], ["Ga", 0.5085, 0.5042, 0.0887], ["Ga", 0.737, 0.7546, 0.0877], ["As", 0.1251, 0.3885, 0.0474], ["Sb", 0.3612, 0.1251, 0.042], ["As", 0.1422, 0.874, 0.0431], ["Sb", 0.381, 0.624, 0.0408], ["As", 0.6402, 0.3797, 0.0511], ["Sb", 0.8812, 0.1247, 0.0406], ["As", 0.6176, 0.8799, 0.0444], ["Sb", 0.8849, 0.6442, 0.0442], ["Ga", 0.0032, 0.2815, 0.0032], ["Ga", 0.2751, 0.9629, 0.9916], ["Ga", 0.0481, 0.7384, 0.9987], ["Ga", 0.2235, 0.5193, 0.9988], ["Ga", 0.518, 0.2556, 0.0143], ["Ga", 0.7166, 0.0194, 0.0022], ["Ga", 0.4889, 0.776, 0.9967], ["Ga", 0.7757, 0.4868, 0.0089], ["O", 0.942, 0.7107, 0.7891], ["Si", 0.9103, 0.8143, 0.6027], ["Ta", 0.9662, 0.5812, 0.8302], ["O", 0.1155, 0.1613, 0.8889], ["Ta", 0.0439, 0.2925, 0.4966], ["Ta", 0.8251, 0.3774, 0.9275], ["Ta", 0.9183, 0.8032, 0.907], ["O", 0.7435, 0.9585, 0.8042], ["O", 0.4776, 0.3178, 0.8028], ["O", 0.0449, 0.9619, 0.7024], ["O", 0.307, 0.6575, 0.8811], ["O", 0.4464, 0.8109, 0.7709], ["O", 0.9393, 0.3358, 0.6229], ["O", 0.6349, 0.7565, 0.6716], ["O", 0.9297, 0.0529, 0.5798], ["O", 0.3213, 0.6627, 0.488], ["Si", 0.2239, 0.9391, 0.5287], ["Ta", 0.9475, 0.6415, 0.7394], ["Ta", 0.2739, 0.5078, 0.8547], ["O", 0.9257, 0.4779, 0.7233], ["O", 0.1897, 0.4104, 0.7433], ["Ta", 0.5218, 0.4399, 0.7656], ["Ta", 0.2073, 0.765, 0.8598], ["Ta", 0.3065, 0.7571, 0.7571], ["O", 0.1258, 0.6209, 0.9782], ["O", 0.7203, 0.021, 0.5473], ["Ta", 0.9251, 0.5311, 0.6072], ["Ta", 0.9082, 0.374, 0.6793], ["Ta", 0.7678, 0.2457, 0.7568], ["O", 0.6887, 0.1774, 0.8018], ["O", 0.8792, 0.3283, 0.7781], ["O", 0.3858, 0.8699, 0.9749], ["O", 0.8742, 0.0988, 0.6518], ["O", 0.6605, 0.034, 0.6411], ["O", 0.186, 0.8647, 0.4917], ["O", 0.0474, 0.1583, 0.4657], ["Ta", 0.042, 0.3713, 0.7596], ["O", 0.5814, 0.6981, 0.9625], ["O", 0.7491, 0.1329, 0.4802], ["O", 0.8935, 0.338, 0.4631], ["O", 0.7145, 0.2686, 0.9319], ["O", 0.2896, 0.4338, 0.9584], ["Ta", 0.8035, 0.0495, 0.8452], ["O", 0.9808, 0.4285, 0.8427], ["O", 0.8456, 0.4398, 0.5693], ["O", 0.5058, 0.4597, 0.5605], ["O", 0.3177, 0.5415, 0.6003], ["O", 0.0253, 0.5097, 0.6549], ["O", 0.5388, 0.0258, 0.4899], ["Ta", 0.6103, 0.8715, 0.784], ["O", 0.2156, 0.7802, 0.8022], ["O", 0.4705, 0.9232, 0.6594], ["O", 0.7801, 0.7395, 0.9282], ["O", 0.5679, 0.5395, 0.8066], ["Ta", 0.6838, 0.6043, 0.6802], ["Si", 0.2835, 0.4806, 0.7193], ["O", 0.3145, 0.0422, 0.5168], ["O", 0.422, 0.837, 0.4655], ["O", 0.297, 0.6142, 0.7321], ["O", 0.0185, 0.2905, 0.7095], ["O", 0.918, 0.1542, 0.8398], ["O", 0.8877, 0.3863, 0.9822], ["O", 0.6554, 0.3632, 0.8488], ["O", 0.2482, 0.4728, 0.6727], ["Ta", 0.1245, 0.8409, 0.6757], ["Si", 0.6789, 0.6468, 0.9353], ["Ta", 0.5106, 0.3758, 0.5122], ["O", 0.8743, 0.6801, 0.6027], ["Ta", 0.6225, 0.9155, 0.678], ["O", 0.7296, 0.526, 0.9564], ["O", 0.6012, 0.1355, 0.9905], ["O", 0.4107, 0.3517, 0.4641], ["O", 0.2849, 0.8733, 0.5651], ["Si", 0.7722, 0.0142, 0.501], ["O", 0.9164, 0.9975, 0.5033], ["O", 0.9707, 0.267, 0.5465], ["O", 0.4179, 0.7384, 0.6162], ["O", 0.1952, 0.0223, 0.9495], ["O", 0.8444, 0.1079, 0.7418], ["O", 0.5111, 0.2365, 0.8929], ["O", 0.6804, 0.1116, 0.8739], ["O", 0.9793, 0.8168, 0.9574], ["O", 0.294, 0.21, 0.9285], ["O", 0.4992, 0.3192, 0.9642], ["O", 0.4632, 0.0908, 0.8325], ["O", 0.1299, 0.6124, 0.8464], ["O", 0.968, 0.8433, 0.5596], ["O", 0.5088, 0.5262, 0.4843], ["O", 0.466, 0.2322, 0.5374], ["Ta", 0.8961, 0.0217, 0.6978], ["O", 0.2471, 0.8479, 0.7186], ["Ta", 0.4594, 0.0748, 0.5334], ["O", 0.2034, 0.2819, 0.4982], ["O", 0.5005, 0.0206, 0.9159], ["O", 0.1145, 0.0101, 0.5429], ["Ta", 0.6835, 0.5204, 0.8475], ["O", 0.8655, 0.9381, 0.8797], ["O", 0.7878, 0.292, 0.6989], ["O", 0.092, 0.2195, 0.9653], ["O", 0.9437, 0.303, 0.9039], ["O", 0.5103, 0.6861, 0.548], ["O", 0.7752, 0.2199, 0.5875], ["O", 0.8118, 0.6634, 0.7105], ["Si", 0.8772, 0.306, 0.5794], ["O", 0.7914, 0.9102, 0.695], ["Ta", 0.3717, 0.8868, 0.6147], ["Ta", 0.4778, 0.6885, 0.4928], ["O", 0.0552, 0.7215, 0.7115], ["Ta", 0.4519, 0.9677, 0.8663], ["O", 0.6143, 0.7077, 0.4657], ["O", 0.4641, 0.997, 0.5823], ["O", 0.6007, 0.5433, 0.7204], ["O", 0.7393, 0.9008, 0.478], ["O", 0.0375, 0.5323, 0.777], ["Ta", 0.4702, 0.5917, 0.5934], ["O", 0.4048, 0.4235, 0.7276], ["O", 0.0568, 0.4503, 0.487], ["O", 0.6308, 0.6134, 0.8903], ["Si", 0.1687, 0.149, 0.9344], ["O", 0.801, 0.8908, 0.6104], ["O", 0.1858, 0.6987, 0.6472], ["O", 0.3333, 0.5126, 0.806], ["O", 0.8041, 0.5579, 0.815], ["O", 0.1806, 0.3748, 0.8649], ["O", 0.6516, 0.339, 0.4967], ["O", 0.8033, 0.5023, 0.6536], ["O", 0.0715, 0.5473, 0.5846], ["Ta", 0.5638, 0.2319, 0.8386], ["Ta", 0.3814, 0.3413, 0.9284], ["O", 0.9274, 0.6714, 0.8753], ["O", 0.5784, 0.5684, 0.633], ["O", 0.6395, 0.3455, 0.7517], ["O", 0.0853, 0.2687, 0.7998], ["O", 0.5964, 0.9508, 0.732], ["O", 0.553, 0.8726, 0.8415], ["O", 0.2371, 0.9169, 0.6435], ["O", 0.7236, 0.0226, 0.9458], ["O", 0.3111, 0.8946, 0.8665], ["O", 0.0804, 0.8204, 0.8848], ["O", 0.6759, 0.7448, 0.7758], ["Si", 0.984, 0.9751, 0.5457], ["Ta", 0.0472, 0.2779, 0.857], ["O", 0.0032, 0.8333, 0.638], ["Ta", 0.6171, 0.1336, 0.9319], ["O", 0.8034, 0.4799, 0.8872], ["Ta", 0.7771, 0.0564, 0.6005], ["Ta", 0.1785, 0.5552, 0.6302], ["O", 0.3981, 0.4403, 0.8838]]}, "structure_after_r2scan": {"lattice_angstrom": [[11.814, 0.0, 0.0], [0.0, 11.814, 0.0], [0.0, 0.0, 33.394]], "sites_fractional": [["Ga", 0.0134, 0.0213, 0.4371], ["Ga", 0.276, 0.2714, 0.4472], ["Ga", 0.9829, 0.4592, 0.4409], ["Ga", 0.2791, 0.7664, 0.4573], ["Ga", 0.502, 0.9494, 0.4418], ["Ga", 0.7682, 0.2532, 0.4554], ["Ga", 0.4848, 0.4678, 0.4274], ["Ga", 0.7416, 0.7862, 0.4416], ["As", 0.1305, 0.3675, 0.3966], ["Sb", 0.3784, 0.1124, 0.4046], ["As", 0.134, 0.8752, 0.4033], ["Sb", 0.3581, 0.6268, 0.397], ["As", 0.6374, 0.366, 0.3962], ["Sb", 0.8589, 0.1258, 0.3967], ["As", 0.6246, 0.8711, 0.3899], ["Sb", 0.8744, 0.6298, 0.406], ["Ga", 0.0077, 0.2434, 0.3542], ["Ga", 0.2395, 0.0011, 0.3556], ["Ga", 0.0115, 0.7514, 0.3576], ["Ga", 0.2344, 0.4965, 0.3519], ["Ga", 0.5091, 0.2439, 0.3556], ["Ga", 0.7387, 0.0011, 0.3506], ["Ga", 0.5024, 0.7401, 0.3521], ["Ga", 0.7437, 0.5056, 0.3552], ["As", 0.125, 0.125, 0.3095], ["Sb", 0.375, 0.375, 0.3095], ["As", 0.125, 0.625, 0.3095], ["Sb", 0.375, 0.875, 0.3095], ["As", 0.625, 0.125, 0.3095], ["Sb", 0.875, 0.375, 0.3095], ["As", 0.625, 0.625, 0.3095], ["Sb", 0.875, 0.875, 0.3095], ["Ga", 0.0087, 0.0, 0.2653], ["Ga", 0.2413, 0.25, 0.2653], ["Ga", 0.0087, 0.5, 0.2653], ["Ga", 0.2413, 0.75, 0.2653], ["Ga", 0.5087, 0.0, 0.2653], ["Ga", 0.7413, 0.25, 0.2653], ["Ga", 0.5087, 0.5, 0.2653], ["Ga", 0.7413, 0.75, 0.2653], ["As", 0.125, 0.375, 0.2211], ["Sb", 0.375, 0.125, 0.2211], ["As", 0.125, 0.875, 0.2211], ["Sb", 0.375, 0.625, 0.2211], ["As", 0.625, 0.375, 0.2211], ["Sb", 0.875, 0.125, 0.2211], ["As", 0.625, 0.875, 0.2211], ["Sb", 0.875, 0.625, 0.2211], ["Ga", 0.0087, 0.25, 0.1769], ["Ga", 0.2413, 0.0, 0.1769], ["Ga", 0.0087, 0.75, 0.1769], ["Ga", 0.2413, 0.5, 0.1769], ["Ga", 0.5087, 0.25, 0.1769], ["Ga", 0.7413, 0.0, 0.1769], ["Ga", 0.5087, 0.75, 0.1769], ["Ga", 0.7413, 0.5, 0.1769], ["As", 0.125, 0.125, 0.1327], ["Sb", 0.375, 0.375, 0.1327], ["As", 0.125, 0.625, 0.1327], ["Sb", 0.375, 0.875, 0.1327], ["As", 0.625, 0.125, 0.1327], ["Sb", 0.875, 0.375, 0.1327], ["As", 0.625, 0.625, 0.1327], ["Sb", 0.875, 0.875, 0.1327], ["Ga", 0.012, 0.9987, 0.0857], ["Ga", 0.233, 0.2539, 0.0884], ["Ga", 0.0024, 0.5099, 0.0893], ["Ga", 0.2458, 0.7461, 0.0874], ["Ga", 0.5021, 0.0062, 0.0872], ["Ga", 0.748, 0.2435, 0.089], ["Ga", 0.5067, 0.5068, 0.0889], ["Ga", 0.7341, 0.7571, 0.0873], ["As", 0.1215, 0.3908, 0.0465], ["Sb", 0.3556, 0.1231, 0.0424], ["As", 0.1369, 0.8731, 0.0422], ["Sb", 0.3802, 0.6273, 0.0405], ["As", 0.6356, 0.3843, 0.049], ["Sb", 0.8801, 0.1281, 0.0391], ["As", 0.6146, 0.8787, 0.0416], ["Sb", 0.8803, 0.6446, 0.043], ["Ga", 0.9939, 0.2901, 0.0017], ["Ga", 0.2698, 0.9642, 0.9919], ["Ga", 0.0441, 0.7331, 0.9979], ["Ga", 0.2257, 0.5191, 0.9994], ["Ga", 0.5119, 0.2538, 0.0159], ["Ga", 0.7156, 0.0222, 0.0018], ["Ga", 0.4812, 0.7766, 0.9935], ["Ga", 0.7685, 0.4925, 0.0056], ["O", 0.9452, 0.7019, 0.7894], ["Si", 0.9381, 0.7962, 0.6052], ["Ta", 0.9591, 0.5795, 0.8314], ["O", 0.1087, 0.1629, 0.8897], ["Ta", 0.0519, 0.2816, 0.4952], ["Ta", 0.816, 0.3896, 0.924], ["Ta", 0.9048, 0.807, 0.9063], ["O", 0.7342, 0.9482, 0.808], ["O", 0.484, 0.3021, 0.7966], ["O", 0.0702, 0.9379, 0.7063], ["O", 0.286, 0.6598, 0.8879], ["O", 0.4533, 0.7729, 0.7778], ["O", 0.9589, 0.3172, 0.6217], ["O", 0.6571, 0.7338, 0.6669], ["O", 0.9531, 0.0373, 0.585], ["O", 0.3366, 0.6519, 0.492], ["Si", 0.2425, 0.9251, 0.5306], ["Ta", 0.9481, 0.6238, 0.7406], ["Ta", 0.2611, 0.5195, 0.8578], ["O", 0.9418, 0.461, 0.7219], ["O", 0.2043, 0.3982, 0.7477], ["Ta", 0.5382, 0.4069, 0.7546], ["Ta", 0.1987, 0.7741, 0.8624], ["Ta", 0.3178, 0.7042, 0.7678], ["O", 0.1267, 0.6182, 0.9773], ["O", 0.746, 0.9961, 0.5504], ["Ta", 0.9427, 0.5108, 0.6055], ["Ta", 0.9327, 0.3534, 0.6786], ["Ta", 0.7845, 0.2225, 0.755], ["O", 0.6992, 0.1709, 0.8025], ["O", 0.8863, 0.3169, 0.7756], ["O", 0.3759, 0.8698, 0.9722], ["O", 0.8975, 0.0736, 0.6563], ["O", 0.6852, 0.0109, 0.6457], ["O", 0.2004, 0.8511, 0.4941], ["O", 0.0578, 0.1519, 0.4615], ["Ta", 0.0532, 0.3625, 0.7611], ["O", 0.5629, 0.6961, 0.9558], ["O", 0.7758, 0.1337, 0.4907], ["O", 0.9038, 0.3314, 0.4627], ["O", 0.7087, 0.2789, 0.9284], ["O", 0.3039, 0.4331, 0.9601], ["Ta", 0.7933, 0.054, 0.8458], ["O", 0.9766, 0.4243, 0.8421], ["O", 0.8585, 0.4182, 0.569], ["O", 0.515, 0.4481, 0.5563], ["O", 0.3353, 0.5211, 0.6015], ["O", 0.0379, 0.4905, 0.6537], ["O", 0.5577, 0.0095, 0.4908], ["Ta", 0.6104, 0.8457, 0.7915], ["O", 0.2182, 0.7756, 0.8063], ["O", 0.4946, 0.9031, 0.6607], ["O", 0.7645, 0.7465, 0.926], ["O", 0.5667, 0.5156, 0.7948], ["Ta", 0.6998, 0.5787, 0.6753], ["Si", 0.2967, 0.4517, 0.7178], ["O", 0.3358, 0.0236, 0.5173], ["O", 0.4317, 0.8251, 0.4659], ["O", 0.3303, 0.5799, 0.7298], ["O", 0.0422, 0.278, 0.7104], ["O", 0.9124, 0.1563, 0.8412], ["O", 0.8798, 0.3956, 0.9789], ["O", 0.648, 0.3705, 0.844], ["O", 0.2515, 0.4395, 0.6725], ["Ta", 0.1501, 0.8147, 0.6809], ["Si", 0.6655, 0.6497, 0.9297], ["Ta", 0.5198, 0.3626, 0.5077], ["O", 0.899, 0.6624, 0.6023], ["Ta", 0.6436, 0.8878, 0.6806], ["O", 0.7215, 0.532, 0.9516], ["O", 0.6019, 0.1376, 0.9935], ["O", 0.4155, 0.3484, 0.462], ["O", 0.2999, 0.8595, 0.5681], ["Si", 0.7993, 0.0068, 0.5039], ["O", 0.9408, 0.989, 0.5079], ["O", 0.9838, 0.2476, 0.5458], ["O", 0.435, 0.721, 0.6162], ["O", 0.1875, 0.0304, 0.9513], ["O", 0.8656, 0.0863, 0.7441], ["O", 0.504, 0.249, 0.8892], ["O", 0.6704, 0.1173, 0.8742], ["O", 0.9726, 0.8086, 0.9554], ["O", 0.287, 0.2161, 0.9259], ["O", 0.4993, 0.2894, 0.9606], ["O", 0.4591, 0.0925, 0.8335], ["O", 0.1151, 0.614, 0.8504], ["O", 0.9947, 0.8308, 0.5624], ["O", 0.5272, 0.5198, 0.4809], ["O", 0.4809, 0.2191, 0.5338], ["Ta", 0.9197, 0.9941, 0.7015], ["O", 0.2541, 0.7893, 0.7254], ["Ta", 0.4791, 0.0605, 0.534], ["O", 0.2116, 0.2721, 0.4972], ["O", 0.491, 0.0358, 0.9174], ["O", 0.1378, 0.001, 0.5463], ["Ta", 0.6795, 0.529, 0.8379], ["O", 0.8538, 0.9462, 0.8818], ["O", 0.8128, 0.2698, 0.6976], ["O", 0.0897, 0.2344, 0.9643], ["O", 0.9379, 0.3093, 0.9041], ["O", 0.5269, 0.6744, 0.5485], ["O", 0.7929, 0.1976, 0.5902], ["O", 0.8086, 0.6381, 0.7133], ["Si", 0.8919, 0.2848, 0.5792], ["O", 0.8123, 0.8849, 0.6992], ["Ta", 0.3924, 0.8698, 0.6163], ["Ta", 0.494, 0.6777, 0.4933], ["O", 0.0528, 0.6972, 0.7108], ["Ta", 0.4431, 0.9749, 0.8689], ["O", 0.6327, 0.7179, 0.4712], ["O", 0.4817, 0.9812, 0.5832], ["O", 0.61, 0.5097, 0.7125], ["O", 0.771, 0.907, 0.4735], ["O", 0.0411, 0.5218, 0.7788], ["Ta", 0.4848, 0.5743, 0.5912], ["O", 0.4122, 0.379, 0.722], ["O", 0.065, 0.4402, 0.4877], ["O", 0.6271, 0.6161, 0.8832], ["Si", 0.1625, 0.1556, 0.9352], ["O", 0.8263, 0.8698, 0.6134], ["O", 0.2031, 0.6722, 0.65], ["O", 0.3096, 0.5656, 0.8077], ["O", 0.8086, 0.5384, 0.8065], ["O", 0.1732, 0.3836, 0.8656], ["O", 0.6589, 0.3272, 0.4908], ["O", 0.8201, 0.483, 0.652], ["O", 0.0905, 0.5239, 0.584], ["Ta", 0.5677, 0.2316, 0.8371], ["Ta", 0.3815, 0.3401, 0.9258], ["O", 0.909, 0.6768, 0.873], ["O", 0.5973, 0.5462, 0.6286], ["O", 0.6461, 0.3013, 0.7421], ["O", 0.0877, 0.2603, 0.8018], ["O", 0.6103, 0.9026, 0.7358], ["O", 0.5422, 0.8733, 0.8456], ["O", 0.2628, 0.892, 0.6495], ["O", 0.7148, 0.0375, 0.9455], ["O", 0.3009, 0.902, 0.8702], ["O", 0.064, 0.8275, 0.8813], ["O", 0.6781, 0.7158, 0.796], ["Si", 0.008, 0.9639, 0.5495], ["Ta", 0.0387, 0.2773, 0.858], ["O", 0.0287, 0.8135, 0.6408], ["Ta", 0.6059, 0.149, 0.9344], ["O", 0.7967, 0.4836, 0.8802], ["Ta", 0.7991, 0.0333, 0.6036], ["Ta", 0.195, 0.5319, 0.6302], ["O", 0.3893, 0.4476, 0.882]]}, "definitions": "The barrier for holes is the channel's valence edge less the insulator's, and that for electrons is the insulator's conduction edge less the channel's. By our own rule, the glass's valence edge passes over one filled level for every 20 anions, which in oxides usually puts it 0.2 to 0.7 eV under the highest, and with nitrogen can put it further. Its conduction edge passes over up to as many empty levels that are spread over fewer than ten atoms.", "run_times": ["r²SCAN and HSE06 on the channel's crystal in our DFT code (8 atoms): 91 s on 16 vCPUs (AMD EPYC).", "melt, quench and vibrations of the glass with PET-MAD, 6 runs (102 atoms): 1,055 to 2,287 s each on 4 vCPUs (AMD EPYC, Intel Xeon).", "r²SCAN relaxation of the glass in our DFT code, 6 runs (102 atoms): 179 to 364 s each on 16 vCPUs (AMD EPYC, Intel Xeon).", "levels of the glass in our DFT code, once with HSE06 and twice with dielectric-dependent PBE0, 6 runs (102 atoms): 189 to 661 s each on 16 vCPUs (AMD EPYC, Intel Xeon).", "melt and quench of the insulator on the channel with PET-MAD, 10 runs (236 atoms): 556 to 1,255 s each on 16 vCPUs (AMD EPYC, Intel Xeon).", "r²SCAN relaxation of the stack in our DFT code, 10 runs (236 atoms): 206 to 521 s each on 16 vCPUs (AMD EPYC, Intel Xeon)."]}